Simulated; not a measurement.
{"formula": "Cm4Se7S", "space_group": "P1", "property": "electric field gradients and quadrupole couplings", "method": {"name": "r²SCAN", "program": "dft", "known_error": "In our tests on 74 crystals, none a known magnet or with a U, 83 quadrupole couplings lay typically 10% from the measured ones, but small ones can be far off, and in four salts with nearly degenerate d orbitals Fe's Mössbauer splittings were mostly 1.6 to 3 times too large."}, "notes": ["The gradients are for atoms at rest. Vzz is the tensor's principal value of largest size. A coupling is the size of eQVzz/h, for the isotope's tabulated quadrupole moment Q (Stone, IAEA, INDC(NDS)-0833, 2021). A site's number counts its element's sites in the structure's order.", "Spin–orbit coupling is left out, which can move the gradients at and beside Cm. In our tests it moved some heavy elements' by next to nothing, and Bi's in Bi₂Se₃ by over half.", "The gradients are those of the magnetic state, whose order, uneven filling of the orbitals or slight distortion can give a site a gradient or an asymmetry that the structure's symmetry forbids. Where it makes a site's atoms differ, the largest is given. An NQR line leaves out the hyperfine field of that order, which would split it.", "The remaining notes are on the crystal's structure and ground state.", "Nearly all the compounds of Cm from which the hull is built are copies of like elements' compounds, so a missing competing phase is likelier than usual.", "r²SCAN can choose the wrong magnetic order, or give one to a crystal that really has none."], "caution": "The crystal's structure or ground state is in some doubt; see the notes after the results.", "structure": {"cell": {"a": 4.13, "b": 8.326, "c": 8.355, "alpha": 90.15, "beta": 90.03, "gamma": 89.95}, "sites": [["Cm", "1a", 0, 0, 0], ["Cm", "1a", 0.0499, 0.4997, 0.0101], ["Cm", "1a", 0.4845, 0.7613, 0.5611], ["Cm", "1a", 0.5605, 0.249, 0.5601], ["Se", "1a", 0.0313, 0.5016, 0.6524], ["Se", "1a", 0.0909, 0.2445, 0.2868], ["Se", "1a", 0.4599, 0.0077, 0.2802], ["Se", "1a", 0.5145, 0.753, 0.9146], ["Se", "1a", 0.5306, 0.2513, 0.9145], ["Se", "1a", 0.583, 0.5099, 0.2829], ["Se", "1a", 0.951, 0.7474, 0.2862], ["S", "1a", 0.0114, 0.0008, 0.6511]], "relaxed_in": "r²SCAN", "starting_structure": "a guess, made by putting other elements into another crystal's structure, with its cell estimated from like compounds, by learned potentials and a fit to DFT's volumes"}, "values": {"sites": {"Cm1": {"Vzz_1e21_V_per_m2": null}, "Cm2": {"Vzz_1e21_V_per_m2": null}, "Cm3": {"Vzz_1e21_V_per_m2": null}, "Cm4": {"Vzz_1e21_V_per_m2": null}, "Se1": {"Vzz_1e21_V_per_m2": -6.27, "asymmetry": 0.61}, "Se2": {"Vzz_1e21_V_per_m2": 39.7, "asymmetry": 0.05}, "Se3": {"Vzz_1e21_V_per_m2": 43.3, "asymmetry": 0.05}, "Se4": {"Vzz_1e21_V_per_m2": -6.65, "asymmetry": 0.41}, "Se5": {"Vzz_1e21_V_per_m2": -6.56, "asymmetry": 0.5}, "Se6": {"Vzz_1e21_V_per_m2": 42.9, "asymmetry": 0.04}, "Se7": {"Vzz_1e21_V_per_m2": 40.7, "asymmetry": 0.07}, "S": {"Vzz_1e21_V_per_m2": -2.92, "asymmetry": 0.55, "Vzz_axis": "along c (towards a neighbouring Cm)", "isotope": "33S", "quadrupole_coupling_size_MHz": 4.9, "highest_NQR_line_MHz": 2.57}}}, "ground_state": {"method": "r²SCAN", "program": "dft", "energy_above_hull_meV_per_atom": 8, "magnetic_order": "antiferromagnetic"}, "notes_on_the_results": {"notes": ["In 10²¹ V/m², Vzz comes out as −10.8 (asymmetry 0.76) at Cm1, −14.1 (asymmetry 0.46) at Cm2, −14.0 (asymmetry 0.36) at Cm3 and −14.5 (asymmetry 0.79) at Cm4. That isn't given as a value, since the f shell may be partly filled, and this calculation can't be relied on for which of its orbitals are filled.", "By Löwdin's projections, S's p orbital along the axis of Vzz holds 1.61 electrons, and the two across it 1.56 each on average. These counts move charge from anions to cations, so they compare only between sites with like neighbours, and to about 0.03 electron. In our tests an imbalance of under 0.2 electron followed the gradient poorly.", "The remaining notes are on the crystal's structure and ground state.", "In r²SCAN, a gap as narrow as this crystal's is often half the real one, or less."]}, "run_times": {"this_property": ["r²SCAN single point with electric field gradients (24 atoms, 144 k-points, spin-polarised): 11 min on 16 vCPUs (Intel Xeon).", "r²SCAN single point (24 atoms, 144 k-points, spin-polarised): 13 min on 16 vCPUs (Intel Xeon).", "Together these used 6.3 vCPU-hours."]}}